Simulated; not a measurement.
{"formula": "LaInO3", "space_group": "Pnma", "property": "point defect", "of": {"defect": "In on La's site"}, "method": {"name": "r²SCAN supercell at one k-point, searched from several starting structures in PBEsol, relaxed in VASP, given its energies by single points in our DFT code, corrected for its size, and set against HSE06's band edges", "program": "VASP 6.6.1 for the supercells' structures, with our DFT code for their energies, our DFT code for the band edges and the permittivity, and pydefect 0.10.1 for the correction", "known_error": "This sort of defect wasn't checked systematically, but donors' levels deeper than 0.1 eV were 0.4 eV from measured ones on average, and anion vacancies' 0.6 eV, and localised holes were up to 0.8 eV too deep; formation energies were 0.5 eV off for Schottky and Frenkel pairs, nearly all in halides, and a like calculation of neutral oxygen vacancies was 0.8 eV off. All those tests but the oxygen vacancies' had VASP's energies for the supercells, and not our DFT code's. The cells weren't relaxed again in our DFT code, which would usually change the energies only slightly. A capture's relaxation and emission peak are more sensitive to that."}, "notes": ["Charges from +2 to −2 were calculated, in a supercell of 80 atoms whose images lie 11.5 Å apart. There, at one mean-value k-point, away from Γ, VASP relaxed 16 defect structures with PBEsol, and then, with r²SCAN, the best at each charge that the defect held. A relaxation stops, often at its first step in the second functional, once it is predicted to gain under 4 meV more in the first or 8 meV in the second, and that gain is counted. One that runs out of steps may have up to 50 meV left. The size correction (after Kumagai and Oba) uses a static permittivity of 22 to 28 by axis.", "The remaining notes are on the crystal's structure and ground state.", "The gap in r²SCAN is typically 20 to 30% too narrow, by our tests."], "caution": "The crystal's structure or ground state is in some doubt; see the notes after the results.", "structure": {"cell": {"a": 5.95, "b": 8.251, "c": 5.735}, "sites": [["La", "4c", 0.0533, 0.25, 0.4845], ["In", "4a", 0, 0, 0], ["O", "4c", 0.4552, 0.25, 0.6129], ["O", "8d", 0.1983, 0.5597, 0.696]], "relaxed_in": "r²SCAN", "starting_structure": "a measured one from the Crystallography Open Database"}, "values": {"host_band_gap_eV": 4.3, "stable_charges": [2, 1, 0, -2], "transition_levels": [{"charges": "+2/+1", "above_valence_band_eV": null, "below_conduction_band_eV": null}, {"charges": "+1/0", "above_valence_band_eV": 0.48, "below_conduction_band_eV": 3.82, "kind": "hole localised at the defect"}, {"charges": "0/-2", "above_valence_band_eV": 3.53, "below_conduction_band_eV": 0.77}], "formation_energy_with_fermi_level_at_valence_band_top_eV": {"+2": null, "+1": 0.5, "0": 0.98, "-1": 4.66, "-2": 8.04}, "formation_energy_with_fermi_level_in_mid_gap_eV": 0.98, "growth_for_these_energies": {"favours_the_defect": "most", "chemical_potentials_from_elements_at_0_K_eV": {"In": 0.0, "La": -4.74}, "in_equilibrium_with": ["solid In₂O₃ from the Materials Project"]}, "opposite_growth": {"chemical_potentials_from_elements_at_0_K_eV": {"In": 0.0, "La": -4.42}, "in_equilibrium_with": ["solid La₂O₃ from the Materials Project"], "adds_to_formation_energy_eV": 0.31}, "unpaired_electrons": {"+2": null, "+1": 1, "0": 0, "-2": 0}, "capture_of_a_carrier": {"charge_before": -2, "captures": "hole", "zero_phonon_line_eV": 3.38, "relaxation_energy_eV": 0.97, "mean_phonon_energy_meV": 48, "huang_rhys_factor": 20.0, "classical_barrier_to_nonradiative_capture_eV": 1.5, "emission_peak_if_radiative_eV": 2.41, "emission_width_at_300_K_eV": 0.6}}, "ground_state": {"method": "r²SCAN", "program": "our DFT code", "energy_above_hull_meV_per_atom": 0, "magnetic_order": "none"}, "notes_on_the_results": {"notes": ["Aligned by the mean electrostatic potential, HSE06's valence-band top lies 0.64 eV below r²SCAN's, and its conduction-band bottom 0.16 eV above r²SCAN's, whose gap is 3.51 eV with the supercell's settings. Unless it is said below, a deep level stays put while those edges move, so its depth changes by that edge's shift.", "The formation energies and levels are from single points in our DFT code with r²SCAN, at the same k-point, on the structures that VASP relaxed: the perfect cell's and the defect's at charges of +2, 0, −1 and −2, and also as the trapped hole distorts it. The elements' energies are our DFT code's too, as the chemical potentials are. The structures, the spins, the orbitals that decide which states count and the relaxation that follows a capture are VASP's. So are r²SCAN's own gap and band edges above, and the energy by which the perfect crystal traps a carrier, which therefore compares only roughly with the energies here.", "The level (+2/+1) isn't settled, since if the localised hole comes out too deep, it comes out too near the valence band. At the level (+1/0) the hole is localised on a single O (one with 3 In and 1 La neighbours). Its energy is taken from the orbital that it empties, in the distorted cell with that orbital filled, since r²SCAN would spread it out, and moves with the valence-band top from r²SCAN to HSE06. The level (0/−2) takes more than one electron at once (negative U), and there the charge −1 lies 0.15 eV higher.", "At a charge of 0, it has 6 O at 2.20 to 2.72 Å, where La had 6 O at 2.38 to 2.72 Å. At a charge of +2, it has 6 O at 2.13 to 2.42 Å, where La had 6 O at 2.38 to 2.72 Å, and lies 0.6 Å off the site, and one O atom has moved 1.1 Å towards the defect's site. At a charge of −2, it has 3 O at 2.34 Å, where La had 6 O at 2.38 to 2.72 Å (of which 3 O are now 3.21 to 3.27 Å away). At a charge of +1 the defect has the localised hole. 67% of its orbital is on one O, with 19% on another O nearby. The first O's 3 bonds to In, of 2.21 Å, lengthen by between 0.04 and 0.12 Å, and its bond to La, of 2.58 Å, lengthens by 0.33 Å. The O moves 0.24 Å relative to those neighbours.", "At a charge of −2 the defect can capture a hole from the valence-band top, which frees 3.38 eV. The atoms then move, by 4.4 amu^½ Å in mass-weighted distance, and give 0.97 eV to phonons, so the emission peaks at 2.41 eV. Of that relaxation, 0.35 eV is the correction for the cell's size, mostly for the ions' polarisation beyond it. The motion and its forces are only those within the cell. By the forces that set off that motion, the phonons' mean energy is 48 meV, and so the Huang–Rhys factor is 20. That makes the band 0.51 eV wide at half its height in the cold, and 0.60 eV at 300 K. The two states' parabolas cross 1.5 eV up, which is the classical barrier to capture without light. Any error in HSE06's gap passes into these energies. This capture is at the level (−1/−2), 3.38 eV above the valence-band top and 0.92 eV below the conduction-band bottom. That isn't among the levels above, since the state at a charge of −1 misses being stable by 0.15 eV where it comes nearest. In that state, with one unpaired electron and 39% of the atoms' spin on one In, it has 4 O at 2.19 to 2.48 Å, where La had 6 O at 2.38 to 2.72 Å (of which 2 O are now 3.23 to 3.27 Å away). Stiff modes rule the phonons' mean energy, so the Huang–Rhys factor is a lower bound. The hole is taken from its band's edge, though by this method it first traps itself in this crystal, by 0.24 eV, which would lower the zero-phonon line by as much. In our tests in GaN, this method's emission peaks were 0.15 to 0.9 eV too low.", "By this method a hole also traps itself in the perfect crystal, by 0.24 eV, so no more than the rest of its depth binds it to the defect.", "O₂ is taken as no richer than at 1000 K and 1 bar, and all else is at 0 K. With the Fermi level less than 0.29 eV below the conduction-band bottom its energy is below zero, so it would form until it had pushed the Fermi level back.", "The charge +1 came out stable by no more than this method's error, so it may not be stable at all. An electron that might trap itself beside it wasn't sought. This In has no valence electron left to give once the defect's charge is 0, so at +2 the further holes are on the host's atoms, some of which may have formed a new bond. Only the nearest neighbours are listed, so longer bonds may be left out. HSE06 often makes so wide a gap too narrow, by a few tenths of an eV or, in the widest, by over 2 eV, so levels may lie further from one edge or both than is given, and one just inside the true gap may be missed. The edges' error also passes into the formation energies of charged states, and of those with a shallow or localised carrier.", "With two or more holes, this defect may have a lower structure than the search found, since the atoms around it can then bond or move in more ways than were tried. So the values that this is likeliest to change aren't given, and the others are for the structures that were found.", "The remaining notes are on the crystal's structure and ground state.", "Only estimates put some other structures of this formula higher, so one may still be lower. They rest partly on a stored DFT result in our DFT code's r²SCAN, and partly on structures that a learned potential relaxed, and DFT didn't."]}, "run_times": {"this_property": ["Our DFT code, r²SCAN single point, 7 runs: from 11 s (20 atoms, 36 k-points) to 2.2 min (80 atoms, 1 k-point, spin-polarised, charged cell) on 4 vCPUs (Intel Xeon), summing to 6.6 min.", "Our DFT code, HSE06 single point with band energies (20 atoms, 24 k-points, bands at 2 k-points): 52 s on 16 vCPUs (AMD EPYC).", "Our DFT code, r²SCAN single point with band energies, 2 runs (20 atoms, 64 k-points): 9 s (bands at 4 k-points) and 22 s (bands at 14 k-points) on 4 vCPUs.", "Our DFT code, r²SCAN DFPT Γ-point phonons, permittivity and Born charges with their ground state (20 atoms, 36 k-points, further k-points of its own for the field's response): 1.9 min on 4 vCPUs (AMD EPYC 9R45).", "pydefect, finite-size charge corrections, 32 runs: 2 to 5 s each on 4 vCPUs, summing to 77 s.", "Its runs, timed or not, include those on the perfect crystal, and any on an element, but not those behind its hull of competing phases."]}}